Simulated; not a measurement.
{"formula": "ScPd6Au2", "space_group": "P4_2/mnm", "property": "Bader charges", "method": {"name": "r²SCAN, with Bader's analysis of the density", "program": "our DFT code", "known_error": "In our tests on over 100 crystals, our DFT code's and VASP's mean charges of an element differed by 0.01 e in the median, and by about 0.3 e at most, in perchlorates, where our DFT code's match a calculation with all the electrons."}, "notes": ["Sites are numbered by element in the order of the structure's list, and are given only where an element's atoms differ by 0.05 e or more.", "A Bader charge is not an oxidation state: in a salt it's usually smaller, and in an alloy it also counts how the atoms share the space.", "Our own script averages the atoms' charges, and gives any maximum of the density on a bond between two like atoms of a non-metal or metalloid to those atoms.", "Electrons between the atoms, as in an electride, count as an atom's unless the density has a maximum there.", "The values leave out spin–orbit coupling."], "structure": {"cell": {"a": 8.371, "c": 4.059}, "sites": [["Sc", "2a", 0, 0, 0], ["Pd", "4f", 0.3377, 0.3377, 0], ["Pd", "8i", 0.0039, 0.3321, 0], ["Au", "4g", 0.3282, 0.6718, 0]], "relaxed_in": "r²SCAN", "starting_structure": "a calculated one from the Alexandria database"}, "values": {"mean_charges_e": {"Sc": 1.7, "Pd": -0.15, "Au": -0.39}, "charges_of_unlike_sites_e": {"Pd1": -0.21, "Pd2": -0.13}, "mean_basin_volumes_Å3": {"Sc": 9.7, "Pd": 16.0, "Au": 18.3}}, "ground_state": {"method": "r²SCAN", "program": "our DFT code", "energy_above_hull_meV_per_atom": 0, "magnetic_order": "none"}, "run_times": {"this_property": ["Our DFT code, r²SCAN single point with Bader charges (18 atoms, 300 k-points): 78 s on 4 vCPUs (Intel Xeon)."]}}